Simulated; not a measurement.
{"formula": "KGe3AsP2", "space_group": "Pmc2_1", "property": "band gap", "method": {"name": "HSE06, without phonons or spin–orbit coupling, but for the values that name the coupling", "program": "dft", "known_error": "In our tests on 150 semiconductors to which it gave 1 to 4 eV, HSE06 missed the measured gap by 0.3 eV on average, and was up to about 1 eV too narrow in ionic ones."}, "notes": ["HSE06's band edges were sought on its k-mesh, at points where the ground state's bands lie at or near their edges, and where its own levels pointed to a narrower gap. So a place that symmetry doesn't fix is usually taken from those bands, and is only rough.", "Coordinates of k are in the reciprocal axes of the conventional cell."], "values": {"band_gap_eV": 1.62, "gap_type": "indirect", "valence_top_at": "near k = (0, 0, 0.44)", "conduction_bottom_at": "zone-boundary point k = (0.5, 0, 0)", "least_direct_gap_eV": 1.93, "least_direct_gap_at": "near k = (0, 0, 0.44)", "band_gap_with_spin_orbit_eV": 1.62}, "structure": {"cell": {"a": 3.693, "b": 9.138, "c": 10.583}, "sites": [["K", "2a", 0, 0.1024, 0], ["Ge", "2a", 0, 0.2479, 0.291], ["Ge", "2a", 0, 0.486, 0.8596], ["Ge", "2b", 0.5, 0.3348, 0.5909], ["As", "2b", 0.5, 0.4192, 1.0024], ["P", "2a", 0, 0.2838, 0.721], ["P", "2b", 0.5, 0.1738, 0.4223]], "relaxed_in": "r²SCAN+rVV10", "starting_structure": "a calculated one, made by putting other elements into a structure from the Materials Project or the Crystallography Open Database and relaxing it with the learned potential PET-OMat"}, "ground_state": {"method": "r²SCAN+rVV10", "program": "dft", "energy_above_hull_meV_per_atom": 14, "band_gap_eV": 1.2, "magnetic_order": "none"}, "notes_on_the_results": {"notes": ["Spin–orbit coupling doesn't change the gap in r²SCAN on this structure, and so is taken not to change HSE06's."]}, "run_times": {"this_property": ["HSE06 single point with band energies (14 atoms, 48 k-points, bands at 2 k-points): 59 s on 16 vCPUs (Intel Xeon).", "r²SCAN single point, 2 runs (14 atoms): 15 s (36 k-points) and 16 s (108 k-points) on 4 vCPUs (Intel Xeon 6975P-C).", "r²SCAN single point with band energies, 3 runs (14 atoms, 36 k-points): from 9 s (bands at 7 k-points) to 65 s (bands at 68 k-points) on 4 vCPUs (Intel Xeon), summing to 93 s.", "r²SCAN+SOC single point with band energies (14 atoms, 36 k-points, with a search for the band edges over many further k-points): 41 s on 16 vCPUs (AMD EPYC).", "Together these used 35 vCPU-minutes.", "Of these, the runs added for a study of the band edges with spin–orbit coupling (methods run: r²SCAN, r²SCAN+SOC) used 19 vCPU-minutes.", "A calculation may also rest on runs that weren't added for it."]}}